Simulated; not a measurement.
{"formula": "SrMo(BO3)2", "space_group": "R-3", "property": "band gap and magnetic moments under pressure", "method": {"name": "r²SCAN+U (U = 2.7 eV on Mo), from cells of slightly less and more volume with the shape and atoms relaxed, at 0 K", "program": "dft", "known_error": "In our tests of r²SCAN on nine mostly stiff crystals without moments, the gap's dE/d ln V was on average 1.0 eV from the measured one and its dE/dP 7 meV per GPa, though a soft crystal's error per GPa can be many times that, and those tests say nothing of a magnet's slopes."}, "notes": ["The remaining notes are on the crystal's structure and ground state.", "The gap in r²SCAN+U may be too narrow, but a U on Mo or W can also open a gap in a crystal that is really a metal.", "r²SCAN+U can choose the wrong magnetic order, or give one to a crystal that really has none."], "caution": "Some of these results are doubtful; see the notes after them.", "values": {"gap_slope_with_pressure_meV_per_GPa": 0.2, "gap_slope_with_log_volume_eV": -0.02, "least_direct_gap_slope_with_log_volume_eV": -0.53, "log_moment_slope_with_log_volume": 0.08, "hydrostatic_bulk_modulus_GPa": 113}, "structure": {"cell": {"a": 4.938, "c": 16.734}, "sites": [["Sr", "3a", 0, 0, 0], ["Mo", "3b", 0, 0, 0.5], ["B", "6c", 0, 0, 0.2363], ["O", "18f", 0.034, 0.4151, 0.9053]], "relaxed_in": "r²SCAN+U (U = 2.7 eV on Mo)", "starting_structure": "a calculated one from the Alexandria database"}, "ground_state": {"method": "r²SCAN+U", "program": "dft", "energy_above_hull_meV_per_atom": 39, "band_gap_eV": 1.4, "magnetic_order": "ferromagnetic", "kind_of_order_is_decided_in_this_method": false}, "notes_on_the_results": {"notes": ["With 2% less and more volume (steps of 0.02 in ln V), and the shape and atoms relaxed, in the same magnetic order, the pressure changes by +2.37 and −2.16 GPa, which is a bulk modulus of 113 GPa. Each 1% of volume changes a by 0.15% and c by 0.71%.", "The r²SCAN+U gap changes by −1 meV when squeezed and by −2 meV when stretched, so dE/d ln V is −0.02 eV and dE/dP is 0.2 meV per GPa. The two sides differ, so that slope is rough.", "The least direct gap changes by +10 meV when squeezed and by −12 meV when stretched, so its dE/d ln V is −0.53 eV and its dE/dP is 4.7 meV per GPa.", "The integral of the spin density's size, which is 0.21 μB per atom, changes by −0.15% when squeezed and by +0.16% when stretched, so d ln m/d ln V is 0.08. The net moment doesn't change.", "A small strain leads to a lower energy, so the structure may be unstable, and these results are for it with its symmetry kept.", "A slope of under 1 eV in the volume is within the method's error, so even its sign is unsure.", "The remaining notes are on the crystal's structure and ground state.", "The magnetic order is undecided, since the lowest states are too close to rank with confidence.", "The gap depends on the order: in r²SCAN+U and on the same k-points, another state, with opposed spins and no net moment, has a gap that is 0.10 eV wider."]}, "run_times": {"this_property": ["r²SCAN+U relaxation in a fixed cell, 5 runs (10 atoms, 320 k-points, spin-polarised): from 9 s (2 steps) to 26 s (4 steps) on 16 vCPUs (Intel Xeon), summing to 83 s.", "r²SCAN+U single point with band energies, 3 runs (10 atoms, 320 k-points, bands at 52 k-points, spin-polarised): 8 to 19 s each on 16 vCPUs (Intel Xeon), summing to 40 s.", "Together these used 33 vCPU-minutes."]}}